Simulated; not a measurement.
{"formula": "K2Co(OH)6", "space_group": "R-3", "property": "magnetic ground state among collinear orders", "method": {"name": "r²SCAN+U (U = 2.3 eV on Co)", "program": "dft", "known_error": "On oxides and halides with a U in our tests, it told rightly whether a magnet has a net moment or is an antiferromagnet in 158 of 184, missed measured ordered moments by 0.3 μB on average, and gave an order to 10 of 11 that really have none. Its competing phases and elements may have used any of our builds. Put on one zero, their energies agreed within 0.13 meV per atom in nine of ten, but about one magnetic run in fifty ended in another state."}, "notes": ["The moments are spins alone, and a site's is that within a sphere whose radius is about 0.4 of its atom's shortest bond.", "In our tests on oxides, the gap in r²SCAN with a U missed measured ones by 0.5 eV on average, and was about as often too wide as too narrow."], "caution": "Some of these results are doubtful; see the notes after them.", "values": {"magnetic_order": "antiferromagnetic", "kind_of_order_is_decided_in_this_method": false, "net_moment_μB_per_formula_unit": 0.0, "site_moments_μB": {"Co": [1.01, -1.01]}, "list_of_orders": [{"order": "the ground state's order (spins opposed in all of the Co–Co pairs at 5.48 Å)", "energy_meV_per_magnetic_atom": -0.5}, {"order": "spins opposed in 2/3 of the Co–Co pairs at 5.48 Å", "energy_meV_per_magnetic_atom": -0.4}, {"order": "spins opposed in 1/3 of the Co–Co pairs at 5.48 Å", "energy_meV_per_magnetic_atom": -0.3}, {"order": "parallel spins", "energy_meV_per_magnetic_atom": 0}]}, "structure": {"cell": {"a": 6.35, "c": 12.235}, "sites": [["K", "6c", 0, 0, 0.2879], ["Co", "3a", 0, 0, 0], ["O", "18f", 0.0601, 0.4727, 0.7548], ["H", "18f", 0.0269, 0.586, 0.7944]], "relaxed_in": "r²SCAN+U (U = 2.3 eV on Co)", "starting_structure": "a calculated one from the Open Quantum Materials Database"}, "ground_state": {"method": "r²SCAN+U", "program": "dft", "energy_above_hull_meV_per_atom": 21}, "notes_on_the_results": {"notes": ["By their coarse meshes of k-points, the list's energies can be several meV off.", "The lowest orders that were compared lie within 1 meV per magnetic atom of each other, so in this method the crystal would order only below about 10 K, if at all, unless other pairs of spins couple more strongly.", "The magnetic order is undecided, since the lowest states are too close to rank with confidence. One of them has a net moment of 1.0 μB per formula unit, and the values are for another. Spins are opposed in all of the Co–Co pairs at 5.48 Å and in none at 6.35 Å. The spins form alternating (001) layers, 4.1 Å apart.", "This is the lowest state found from five collinear starts. The list's distances and energies, per Co, are from rougher runs with fewer k-points, on the structure relaxed from parallel spins. With the full k-points, and relaxed only where that promised a gain, this state lies 0.5 meV per Co below parallel spins. Relaxing this order promised next to no gain, so its structure is the one to which the parallel start relaxed. The gap depends on the order: in r²SCAN+U and on the same k-points, another state, with a net moment of 1.0 μB per formula unit, has a gap that is 0.12 eV narrower. The list leaves out the state without moments, which lies at +778.", "The electrons with a U may settle in several states, and this is the lowest that a search found in this cell."]}}